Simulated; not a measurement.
{"formula": "Au2InTe", "space_group": "P4/mmm", "property": "optical response and colour of a metal", "method": {"name": "r²SCAN", "program": "dft", "known_error": "In our tests on 21 metals, its reflectance near 633 nm missed the measured one by 4 percentage points in the median, but by 19 to 28 in copper, TiN and AuAl₂, and in an earlier test by 38 in VN."}, "notes": ["The spectrum is that of independent particles, without local fields or spin–orbit coupling. The free electrons' damping isn't calculated, but taken as 0.1 eV. The transitions between bands are smeared by 0.1 eV, and their lifetimes, which would smooth peaks and dips, are left out.", "A reflectance is a flat surface's at normal incidence, and the colour is that of its mirror reflection in daylight. They and ε are means over polarisations. The film is free-standing and has that mean ε, and the sunlight is AM1.5G. The sphere is far smaller than the wavelength, and a value for a range is a mean over photon energy. The dip is the lowest clear local minimum from 390 to 750 nm, and its place is only rough.", "r²SCAN puts the filled d bands of Au too high, so any transitions from them begin too low, in a true metal by some tenths of an eV.", "The lowest plasmon is taken as the first energy at which ε₁ rises through zero with an ε₂ under 2, or under 5 if that zero is sharp. The strongest peak of energy loss can lie far higher. Over 8 eV ε₁ often grazes zero, so the plasmon can be many eV wide, and another zero could have counted. Its energy hasn't been tested against measurement."], "structure": {"cell": {"a": 4.027, "c": 5.817}, "sites": [["Au", "1a", 0, 0, 0], ["Au", "1d", 0.5, 0.5, 0.5], ["In", "1b", 0, 0, 0.5], ["Te", "1c", 0.5, 0.5, 0]], "relaxed_in": "r²SCAN", "starting_structure": "a calculated one from the Alexandria database"}, "values": {"unscreened_plasma_energy_of_free_electrons_eV": 8.21, "least_unscreened_plasma_energy_over_polarisations_eV": 7.74, "polarisation_of_plasmon_and_onset": "none, as they are those of the mean ε", "lowest_plasmon_eV": 9.36, "interband_onset_eV": null, "reflectance_percent": {"450 nm": 76, "550 nm": 69, "633 nm": 67, "650 nm": 68}, "permittivity_at_633_nm": {"ε1": -12, "ε2": 21}, "dip_in_reflectance": {"wavelength_nm": 600, "reflectance_percent": 65}, "interband_ε2": {"0.5 eV": 37, "0.75 eV": 43, "1 eV": 23, "1.25 eV": 20, "1.5 eV": 21, "2 eV": 21, "3 eV": 9.5, "5 eV": 3.7}, "plasmonic_quality_−ε1/ε2_at_633_nm": 0.55, "colour_CIELAB": {"L*": 87, "a*": -2, "b*": -5, "C*": 5}, "sunlight_absorbed_by_an_opaque_piece_percent": 23, "daylight_through_a_10_nm_film_percent": 15, "width_of_hyperbolic_range_eV": 0.0, "absorption_of_a_small_sphere_in_water_um2_per_um3": {"400 to 700 nm": 11, "700 to 1350 nm": 3.2}, "mean_interband_ε2_from_800_to_2500_nm": 28}, "ground_state": {"method": "r²SCAN", "program": "dft", "energy_above_hull_meV_per_atom": 129, "magnetic_order": "none"}, "notes_on_the_results": {"notes": ["The free electrons' plasma energy is 8.21 eV (8.4 across c and 7.7 along c). With the transitions between bands, the lowest plasmon lies at 9.36 eV, where the mean ε₁ rises through zero and ε₂, with the free electrons' part, is 1.5.", "The mean ε₂ of the transitions between bands is already over 1 at 0.3 eV, the lowest energy that is looked at, so no onset is given. A clear window, in which it stays under 1 just above the plasmon, is looked for only where the plasmon lies under 5 eV.", "The absorption of a small sphere of it in water has no strong, clear peak between 0.5 and 5 eV, but rises to 143 μm² per μm³ by 5 eV. The sphere's plasmon needs ε₁ near −3.5 and a small ε₂.", "The remaining notes are on the crystal's structure and ground state.", "The crystal's relaxation began in space group P2/m with 4 atoms in the primitive cell, and ended within 0.03 Å of the higher symmetry of space group P4/mmm."]}, "run_times": {"this_property": ["r²SCAN single point with independent-particle optics (4 atoms, 640 k-points, 320-point k-mesh for the optics, 63 bands, k·p interpolation between the k-points): 26 s on 4 vCPUs (AMD EPYC)."]}}